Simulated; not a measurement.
{"series": "Ions by the loss of Me from MHMe3, in the gas", "what_changes": "the central atom, M", "about": "These values are gathered from the members' own records, and the series may have further members that aren't given here. A pair of members is compared in the methods that have both. The methods disagree on it if two put it in opposite orders, each by more than any stated margin, and it's otherwise too close to tell if one is within that margin. Signs are counted likewise. A percentage is null where the mean size is within the margin. Agreement between methods doesn't show that they're right.", "quantities": [{"quantity": "the threshold at 0 K of dissociative attachment, with the electron on what is lost, in eV", "methods_and_checks": ["A threshold is the least energy that an electron has to bring for the parts at rest, with no barrier or resonance calculated, and a negative one means that the step gives out energy. Single points in PySCF, in a triple-zeta basis with diffuse functions (quadruple zeta for CCSD(T)), on ωB97X-D3(BJ) structures, with a shared spin–orbit shift and, unless the value is vertical, zero-point energy. A member may never have been made. Each ion has the lowest form that any start reached. Other isomers weren't searched for, and may lie lower. Thresholds of attachment aren't checked against measurements."], "members": [{"member": "e⁻ + PtHMe3 → PtHMe2 + CH3⁻", "ωB97M-V": 1.73, "PBE0-D3(BJ)": 1.84, "r²SCAN-D4": 1.8, "B2GP-PLYP-D3(BJ)": 1.92, "CCSD(T)": 1.83}, {"member": "e⁻ + SiHMe3 → SiHMe2 + CH3⁻", "ωB97M-V": 3.9, "PBE0-D3(BJ)": 3.81, "r²SCAN-D4": 3.7, "B2GP-PLYP-D3(BJ)": 3.84, "CCSD(T)": 3.82}, {"member": "e⁻ + GeHMe3 → GeHMe2 + CH3⁻", "ωB97M-V": 3.34, "PBE0-D3(BJ)": 3.38, "r²SCAN-D4": 3.27, "B2GP-PLYP-D3(BJ)": 3.41, "CCSD(T)": 3.38}, {"member": "e⁻ + SnHMe3 → SnHMe2 + CH3⁻", "ωB97M-V": 2.91, "PBE0-D3(BJ)": 2.95, "r²SCAN-D4": 2.81, "B2GP-PLYP-D3(BJ)": 2.95, "CCSD(T)": 2.93}], "agreement": {"margin": 0.05, "all methods": {"on_each_member's_sign": {"agree": 4, "disagree": 0}, "on_each_pair's_order": {"agree": 6, "disagree": 0}}, "PBE0-D3(BJ) against ωB97M-V": {"on_each_member's_sign": {"agree": 4, "disagree": 0}, "on_each_pair's_order": {"agree": 6, "disagree": 0}, "mean_difference": 0.025, "mean_absolute_difference_as_percent_of_the_mean_size": 2.4, "mean_absolute_difference_in_changes_between_members_as_percent_of_their_mean_size": 8.6}, "r²SCAN-D4 against ωB97M-V": {"on_each_member's_sign": {"agree": 4, "disagree": 0}, "on_each_pair's_order": {"agree": 6, "disagree": 0}, "mean_difference": -0.075, "mean_absolute_difference_as_percent_of_the_mean_size": 3.7, "mean_absolute_difference_in_changes_between_members_as_percent_of_their_mean_size": 12.1}, "B2GP-PLYP-D3(BJ) against ωB97M-V": {"on_each_member's_sign": {"agree": 4, "disagree": 0}, "on_each_pair's_order": {"agree": 6, "disagree": 0}, "mean_difference": 0.06, "mean_absolute_difference_as_percent_of_the_mean_size": 3.0, "mean_absolute_difference_in_changes_between_members_as_percent_of_their_mean_size": 11.2}, "CCSD(T) against ωB97M-V": {"on_each_member's_sign": {"agree": 4, "disagree": 0}, "on_each_pair's_order": {"agree": 6, "disagree": 0}, "mean_difference": 0.02, "mean_absolute_difference_as_percent_of_the_mean_size": 2.0, "mean_absolute_difference_in_changes_between_members_as_percent_of_their_mean_size": 8.1}}}, {"quantity": "the threshold at 0 K of dissociative ionisation, in eV", "methods_and_checks": ["A threshold is the least energy that an electron has to bring for the parts at rest, with no barrier or resonance calculated, and a negative one means that the step gives out energy. Single points in PySCF, in a triple-zeta basis with diffuse functions (quadruple zeta for CCSD(T)), on ωB97X-D3(BJ) structures, with a shared spin–orbit shift and, unless the value is vertical, zero-point energy. A member may never have been made. Each ion has the lowest form that any start reached. Other isomers weren't searched for, and may lie lower. The check that follows covers only the members that are marked as within it. On 16 measured thresholds of dissociative ionisation (of halomethanes, three hydrides and three carbonyls), ωB97M-V is off by a mean of 0.25 eV (2.1%), which passes the limit of 3% that was set beforehand, as do its trends."], "members": [{"member": "e⁻ + PtHMe3 → PtHMe2⁺ + CH3 + 2 e⁻", "ωB97M-V": 8.72, "PBE0-D3(BJ)": 8.66, "r²SCAN-D4": 8.57, "B2GP-PLYP-D3(BJ)": 8.66, "CCSD(T)": 8.72}, {"member": "e⁻ + SiHMe3 → SiHMe2⁺ + CH3 + 2 e⁻", "ωB97M-V": 10.52, "PBE0-D3(BJ)": 10.51, "r²SCAN-D4": 10.4, "B2GP-PLYP-D3(BJ)": 10.45, "CCSD(T)": 10.62}, {"member": "e⁻ + GeHMe3 → GeHMe2⁺ + CH3 + 2 e⁻", "ωB97M-V": 10.08, "PBE0-D3(BJ)": 10.05, "r²SCAN-D4": 9.98, "B2GP-PLYP-D3(BJ)": 10.06, "CCSD(T)": 10.21}, {"member": "e⁻ + SnHMe3 → SnHMe2⁺ + CH3 + 2 e⁻", "ωB97M-V": 9.62, "PBE0-D3(BJ)": 9.54, "r²SCAN-D4": 9.45, "B2GP-PLYP-D3(BJ)": 9.54, "CCSD(T)": 9.7}], "agreement": {"margin": 0.05, "all methods": {"on_each_member's_sign": {"agree": 4, "disagree": 0}, "on_each_pair's_order": {"agree": 6, "disagree": 0}}, "PBE0-D3(BJ) against ωB97M-V": {"on_each_member's_sign": {"agree": 4, "disagree": 0}, "on_each_pair's_order": {"agree": 6, "disagree": 0}, "mean_difference": -0.045, "mean_absolute_difference_as_percent_of_the_mean_size": 0.5, "mean_absolute_difference_in_changes_between_members_as_percent_of_their_mean_size": 4.1}, "r²SCAN-D4 against ωB97M-V": {"on_each_member's_sign": {"agree": 4, "disagree": 0}, "on_each_pair's_order": {"agree": 6, "disagree": 0}, "mean_difference": -0.135, "mean_absolute_difference_as_percent_of_the_mean_size": 1.4, "mean_absolute_difference_in_changes_between_members_as_percent_of_their_mean_size": 4.1}, "B2GP-PLYP-D3(BJ) against ωB97M-V": {"on_each_member's_sign": {"agree": 4, "disagree": 0}, "on_each_pair's_order": {"agree": 6, "disagree": 0}, "mean_difference": -0.0575, "mean_absolute_difference_as_percent_of_the_mean_size": 0.6, "mean_absolute_difference_in_changes_between_members_as_percent_of_their_mean_size": 3.2}, "CCSD(T) against ωB97M-V": {"on_each_member's_sign": {"agree": 4, "disagree": 0}, "on_each_pair's_order": {"agree": 6, "disagree": 0}, "mean_difference": 0.0775, "mean_absolute_difference_as_percent_of_the_mean_size": 0.8, "mean_absolute_difference_in_changes_between_members_as_percent_of_their_mean_size": 7.0}}}, {"quantity": "the threshold at 0 K of dissociative attachment, with the electron on what remains, in eV", "methods_and_checks": ["A threshold is the least energy that an electron has to bring for the parts at rest, with no barrier or resonance calculated, and a negative one means that the step gives out energy. Single points in PySCF, in a triple-zeta basis with diffuse functions (quadruple zeta for CCSD(T)), on ωB97X-D3(BJ) structures, with a shared spin–orbit shift and, unless the value is vertical, zero-point energy. A member may never have been made. Each ion has the lowest form that any start reached. Other isomers weren't searched for, and may lie lower. Thresholds of attachment aren't checked against measurements."], "members": [{"member": "e⁻ + PtHMe3 → PtHMe2⁻ + CH3", "ωB97M-V": -0.28, "PBE0-D3(BJ)": -0.17, "r²SCAN-D4": -0.16, "B2GP-PLYP-D3(BJ)": -0.18, "CCSD(T)": -0.3}, {"member": "e⁻ + SiHMe3 → SiHMe2⁻ + CH3", "ωB97M-V": 2.95, "PBE0-D3(BJ)": 2.93, "r²SCAN-D4": 2.79, "B2GP-PLYP-D3(BJ)": 2.96, "CCSD(T)": 2.9}, {"member": "e⁻ + GeHMe3 → GeHMe2⁻ + CH3", "ωB97M-V": 2.12, "PBE0-D3(BJ)": 2.14, "r²SCAN-D4": 1.94, "B2GP-PLYP-D3(BJ)": 2.16, "CCSD(T)": 2.15}, {"member": "e⁻ + SnHMe3 → SnHMe2⁻ + CH3", "ωB97M-V": 1.36, "PBE0-D3(BJ)": 1.34, "r²SCAN-D4": 1.12, "B2GP-PLYP-D3(BJ)": 1.31, "CCSD(T)": 1.33}], "agreement": {"margin": 0.05, "all methods": {"on_each_member's_sign": {"agree": 4, "disagree": 0}, "on_each_pair's_order": {"agree": 6, "disagree": 0}}, "PBE0-D3(BJ) against ωB97M-V": {"on_each_member's_sign": {"agree": 4, "disagree": 0}, "on_each_pair's_order": {"agree": 6, "disagree": 0}, "mean_difference": 0.0225, "mean_absolute_difference_as_percent_of_the_mean_size": 2.5, "mean_absolute_difference_in_changes_between_members_as_percent_of_their_mean_size": 4.1}, "r²SCAN-D4 against ωB97M-V": {"on_each_member's_sign": {"agree": 4, "disagree": 0}, "on_each_pair's_order": {"agree": 6, "disagree": 0}, "mean_difference": -0.115, "mean_absolute_difference_as_percent_of_the_mean_size": 10.4, "mean_absolute_difference_in_changes_between_members_as_percent_of_their_mean_size": 10.5}, "B2GP-PLYP-D3(BJ) against ωB97M-V": {"on_each_member's_sign": {"agree": 4, "disagree": 0}, "on_each_pair's_order": {"agree": 6, "disagree": 0}, "mean_difference": 0.025, "mean_absolute_difference_as_percent_of_the_mean_size": 3.0, "mean_absolute_difference_in_changes_between_members_as_percent_of_their_mean_size": 4.6}, "CCSD(T) against ωB97M-V": {"on_each_member's_sign": {"agree": 4, "disagree": 0}, "on_each_pair's_order": {"agree": 6, "disagree": 0}, "mean_difference": -0.0175, "mean_absolute_difference_as_percent_of_the_mean_size": 1.9, "mean_absolute_difference_in_changes_between_members_as_percent_of_their_mean_size": 2.4}}}]}